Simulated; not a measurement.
{"formula": "Ca2ZrTaN4", "space_group": "P2/m", "property": "electric field gradients and quadrupole couplings", "method": {"name": "r²SCAN", "program": "dft", "known_error": "In our tests on 74 crystals, 83 quadrupole couplings of various elements lay typically 10% from the measured ones, and within 25% four times in five, though small ones can be far off."}, "notes": ["The gradients are for atoms at rest. Vzz is the tensor's principal value of largest size. A coupling is the size of eQVzz/h, for the isotope's tabulated quadrupole moment Q (Stone, IAEA, INDC(NDS)-0833, 2021). A site's number counts its element's sites in the structure's order.", "Spin–orbit coupling is left out, which can move the gradients at and beside Ta. In our tests it moved some heavy elements' by next to nothing, and Bi's in Bi₂Se₃ by over half."], "caution": "Some of these results are doubtful; see the notes after them.", "structure": {"cell": {"a": 5.605, "b": 3.232, "c": 5.862, "beta": 108.49}, "sites": [["Ca", "1a", 0, 0, 0], ["Ca", "1e", 0.5, 0.5, 0], ["Zr", "1f", 0, 0.5, 0.5], ["Ta", "1g", 0.5, 0, 0.5], ["N", "2m", 0.2491, 0, 0.713], ["N", "2n", 0.2716, 0.5, 0.2877]], "relaxed_in": "r²SCAN", "starting_structure": "a calculated one from the Alexandria database"}, "values": {"sites": {"Ca1": {"Vzz_1e21_V_per_m2": -2.24, "asymmetry": 0.04, "isotope": "43Ca", "quadrupole_coupling_size_MHz": 2.21, "highest_NQR_line_MHz": 0.474}, "Ca2": {"Vzz_1e21_V_per_m2": -2.74, "asymmetry": 0.08, "isotope": "43Ca", "quadrupole_coupling_size_MHz": 2.7, "highest_NQR_line_MHz": 0.578}, "Zr": {"Vzz_1e21_V_per_m2": 2.74, "asymmetry": 0.01, "isotope": "91Zr", "quadrupole_coupling_size_MHz": 11.7, "highest_NQR_line_MHz": 3.5}, "Ta": {"Vzz_1e21_V_per_m2": -8.32, "asymmetry": 0.05, "isotope": "181Ta", "quadrupole_coupling_size_MHz": 637, "highest_NQR_line_MHz": 137}, "N1": {"Vzz_1e21_V_per_m2": 0.58, "asymmetry": 0.33, "Vzz_axis": "towards a neighbouring Ta", "isotope": "14N", "quadrupole_coupling_size_MHz": 0.286, "highest_NQR_line_MHz": 0.238}, "N2": {"Vzz_1e21_V_per_m2": -0.84, "asymmetry": 0.73, "Vzz_axis": "along its bonds to Ca and Zr", "isotope": "14N", "quadrupole_coupling_size_MHz": 0.417, "highest_NQR_line_MHz": 0.389}}}, "ground_state": {"method": "r²SCAN", "program": "dft", "energy_above_hull_meV_per_atom": 7, "magnetic_order": "none"}, "notes_on_the_results": {"notes": ["By Löwdin's projections, N1's p orbital along the axis of Vzz holds 1.42 electrons, and the two across it 1.43 each on average; N2's p orbital along the axis of Vzz holds 1.43 electrons, and the two across it 1.42 each on average. These counts move charge from anions to cations, so they compare only between sites with like neighbours, and to about 0.03 electron. In our tests an imbalance of under 0.2 electron followed the gradient poorly.", "At Ca1, Ca2, Zr and Ta, a coarser mesh of k-points may change the gradient by up to a quarter, or by 0.04 × 10²¹ V/m² where it is small."]}, "run_times": {"this_property": ["r²SCAN single point with electric field gradients, 2 runs (8 atoms): 15 s (1,760 k-points) and 23 s (3,888 k-points) on 16 vCPUs (AMD EPYC).", "r²SCAN single point (8 atoms, 896 k-points): 12 s on 16 vCPUs (AMD EPYC).", "Together these used 13 vCPU-minutes."]}}